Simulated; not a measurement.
{"formula": "MgV2Co3Sb3", "space_group": "Cc", "property": "effective masses", "method": {"name": "r²SCAN without spin–orbit coupling or phonons, as the bare bands' conductivity masses, averaged over each edge's carriers at 300 K", "program": "The DFT code and BoltzTraP2 26.3.1"}, "notes": ["A carrier's mass is the harmonic mean over directions.", "The distance to the next band is the least at one k-point, among the states within 0.1 eV of the edge.", "Coordinates of k are in the reciprocal axes of the conventional cell."], "caution": "Some of these results are doubtful; see the notes after them.", "values": {"electron_mass_mₑ": 2.2, "electron_masses_by_direction_mₑ": {"at 9° from [101]": 1.8, "at 9° from [10−1]": 2.4, "along b": 2.7}, "electron_density_of_states_mass_mₑ": 3.0, "effective_density_of_conduction_states_at_300_K_per_cm3": 1.3e+20, "conduction_bottom_at": "zone-boundary point k = (0, 1, 0)", "distance_to_the_next_conduction_band_eV": 0.1, "hole_mass_mₑ": 3.6, "hole_masses_by_direction_mₑ": {"at 6° from c": 1.6, "at 6° from the normal to the bc plane": 8.6, "along b": 10}, "hole_density_of_states_mass_mₑ": 6.6, "effective_density_of_valence_states_at_300_K_per_cm3": 4.3e+20, "valence_top_at": "near k = (0.63, 0.04, −0.05)", "distance_to_the_next_valence_band_eV": 0.0}, "structure": {"cell": {"a": 7.123, "b": 12.322, "c": 7.137, "beta": 109.56}, "sites": [["Mg", "4a", 0, 0.0841, 0], ["V", "4a", 0.0009, 0.2497, 0.4914], ["V", "4a", 0.4909, 0.0842, 0.4917], ["Co", "4a", 0.1033, 0.416, 0.3605], ["Co", "4a", 0.1278, 0.2599, 0.8604], ["Co", "4a", 0.1396, 0.0962, 0.3879], ["Sb", "4a", 0.2414, 0.0825, 0.7526], ["Sb", "4a", 0.2505, 0.2542, 0.2382], ["Sb", "4a", 0.2506, 0.4207, 0.7409]], "relaxed_in": "r²SCAN", "starting_structure": "a calculated one from the Open Quantum Materials Database"}, "ground_state": {"method": "r²SCAN", "program": "dft", "energy_above_hull_meV_per_atom": 0, "magnetic_order": "none"}, "notes_on_the_results": {"notes": ["The remaining notes are on the crystal's structure and ground state.", "Without spin–orbit coupling, a narrow gap in r²SCAN of a compound of Sb, Te, Hg or Tl can be too wide as well as too narrow."], "on_the_method": {"known_error": "We have no test on bands as narrow as its holes', whose masses depend strongly on the functional, and whose real carriers often hop as small polarons."}}, "run_times": {"this_property": ["r²SCAN single point with band energies, 5 runs (18 atoms, 84 k-points): from 24 s (bands at 60 k-points) to 79 s (bands at 320 k-points) on 16 vCPUs (AMD EPYC), summing to 5.1 min.", "r²SCAN single point with band energies (18 atoms, 84 k-points, bands at 1 k-point): 42 s on 4 vCPUs (AMD EPYC).", "BoltzTraP2, band interpolation and Boltzmann transport (18 atoms, 12 bands, 576 irreducible k-points): 9 s on 4 vCPUs (AMD EPYC).", "Together these used 85 vCPU-minutes."]}}